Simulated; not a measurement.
{"formula": "Ca6GaGe2", "space_group": "Immm", "property": "plasma frequency and Fermi velocity", "method": {"name": "r²SCAN", "program": "The DFT code and BoltzTraP2 26.3.1", "known_error": "In our tests on 28 metals, its plasma frequencies missed the measured ones by 13% in the median and were mostly too high, most of all in the magnets Fe and FeSn, at 1.7 and 2.6 times the measured."}, "notes": ["BoltzTraP2 interpolated the bands from 3415 irreducible k-points. The sums over the Fermi surface are at 300 K, without spin–orbit coupling. The plasma frequency is Drude's, unscreened. All electrons are taken to have one mean free path λ, which isn't calculated. Correlations that make electrons heavier are left out.", "These are the figures of the magnetic order that is given, and can change much with that order."], "caution": "The crystal's structure or ground state is in some doubt; see the notes after the results.", "values": {"plasma_frequency_eV": 2.07, "rms_fermi_velocity_1e5_m_per_s": 3.2, "resistivity_times_mean_free_path_1e-16_ohm_m2": 53.1, "lowest_plasma_frequency_eV": 1.08, "highest_plasma_frequency_eV": 3.22, "resistivity_times_mean_free_path_along_best_axis_1e-16_ohm_m2": 33.0, "resistivity_times_mean_free_path_along_worst_axis_1e-16_ohm_m2": 79.9, "spin_polarisation_of_current_percent": -23}, "structure": {"cell": {"a": 9.824, "b": 9.945, "c": 10.785}, "sites": [["Ca", "8l", 0, 0.1917, 0.2485], ["Ca", "8m", 0.3114, 0, 0.3354], ["Ca", "8n", 0.2758, 0.1774, 0], ["Ga", "2a", 0, 0, 0], ["Ga", "2c", 0.5, 0.5, 0], ["Ge", "4g", 0, 0.3299, 0], ["Ge", "4j", 0.5, 0, 0.1184]], "relaxed_in": "r²SCAN", "starting_structure": "a calculated one from the Alexandria database"}, "ground_state": {"method": "r²SCAN", "program": "dft", "energy_above_hull_meV_per_atom": 96, "magnetic_order": "ferromagnetic", "kind_of_order_is_decided_in_this_method": false}, "notes_on_the_results": {"notes": ["The plasma frequency is 3.22 eV along b, 1.12 along a and 1.08 along c, with a root mean square of 2.07.", "The resistivity times λ is 33.0 × 10⁻¹⁶ Ω m² along b, 72.9 along a and 79.9 along c, with a harmonic mean of 53.1.", "The mean plasma frequency is 1.28 eV for the majority spin and 1.62 eV for the minority spin, which add in squares. In these sums the two spins have 0.43 and 0.04 states per eV and atom, with root-mean-square velocities of 2.08 and 8.38 × 10⁵ m/s. With one relaxation time, the current's spin polarisation is 23%, in favour of the minority spin.", "The remaining notes are on the crystal's structure and ground state.", "The magnetic order is undecided, since a rougher run with opposed spins, which are slight within the atomic spheres, ended near or below parallel spins and wasn't followed up. DFT often gives a metal weak moments that the real one lacks, so this one's may not be real."]}, "run_times": {"this_property": ["r²SCAN single point with band energies, 15 runs (18 atoms, 192 k-points, spin-polarised): from 89 s (bands at 74 k-points) to 8.9 min (bands at 854 k-points) on 16 vCPUs (Intel Xeon), summing to 64 min.", "BoltzTraP2, band interpolation and Boltzmann transport, 5 runs (18 atoms): from 4 s (15 bands, 38 irreducible k-points) to 12 s (16 bands, 1,245 irreducible k-points) on 4 vCPUs (Intel Xeon), summing to 32 s.", "BoltzTraP2, band interpolation and Boltzmann transport (18 atoms, 16 bands, 3,415 irreducible k-points): 46 s on 32 vCPUs (Intel Xeon).", "Together these used 18 vCPU-hours."]}}